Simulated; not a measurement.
{"formula": "K2LiMgCl5", "space_group": "Cmc2_1", "property": "Bader charges", "method": {"name": "r²SCAN+rVV10, with Bader's analysis of the density", "program": "our DFT code", "known_error": "In our tests on over 100 crystals, our DFT code's and VASP's mean charges of an element differed by 0.01 e in the median, and by about 0.3 e at most, in perchlorates, where our DFT code's match a calculation with all the electrons."}, "notes": ["A Bader charge is not an oxidation state: in a salt it's usually smaller, and in an alloy it also counts how the atoms share the space.", "Our own script averages the atoms' charges, and gives any maximum of the density on a bond between two like atoms of a non-metal or metalloid to those atoms.", "The remaining notes are on the crystal's structure and ground state.", "The gap of a halide in r²SCAN+rVV10 is typically 25 to 35% too narrow, by our tests."], "values": {"mean_charges_e": {"K": 0.86, "Li": 0.9, "Mg": 1.74, "Cl": -0.87}, "mean_basin_volumes_Å3": {"K": 20.4, "Li": 3.6, "Mg": 5.7, "Cl": 33.5}}, "structure": {"cell": {"a": 3.904, "b": 17.589, "c": 12.666}, "sites": [["K", "4a", 0, 0.1056, 0], ["K", "4a", 0, 0.1309, 0.3714], ["Li", "4a", 0, 0.4406, 0.2355], ["Mg", "4a", 0, 0.2097, 0.6591], ["Cl", "4a", 0, 0.0684, 0.6354], ["Cl", "4a", 0, 0.2825, 0.0272], ["Cl", "4a", 0, 0.307, 0.2935], ["Cl", "4a", 0, 0.3466, 0.6801], ["Cl", "4a", 0, 0.5005, 0.3927]], "relaxed_in": "r²SCAN+rVV10", "starting_structure": "a calculated one from the Alexandria database"}, "ground_state": {"method": "r²SCAN+rVV10", "program": "our DFT code", "energy_above_hull_meV_per_atom": 20, "magnetic_order": "none"}, "run_times": {"this_property": ["Our DFT code, r²SCAN+rVV10 single point with Bader charges (18 atoms, 120 k-points): 14 s on 16 vCPUs (Intel Xeon)."]}}